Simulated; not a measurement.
{"formula": "Ba3(CO3)Cl4", "space_group": "Pnma", "property": "band gap", "method": {"name": "HSE06, without phonons or spin–orbit coupling, but for the values that name the coupling", "program": "dft"}, "notes": ["Coordinates of k are in the reciprocal axes of the conventional cell."], "values": {"band_gap_eV": 6.51, "gap_type": "direct", "valence_top_at": "Γ", "conduction_bottom_at": "Γ", "least_direct_gap_eV": 6.51, "band_gap_with_spin_orbit_eV": 6.51}, "structure": {"cell": {"a": 8.411, "b": 9.557, "c": 12.472}, "sites": [["Ba", "4c", 0.045, 0.25, 0.0354], ["Ba", "8d", 0.0501, 0.5075, 0.3195], ["C", "4c", 0.2775, 0.25, 0.2887], ["O", "4c", 0.1403, 0.25, 0.2437], ["O", "8d", 0.1573, 0.6324, 0.8137], ["Cl", "4c", 0.1617, 0.25, 0.7965], ["Cl", "4c", 0.4514, 0.25, 0.0143], ["Cl", "8d", 0.1952, 0.5409, 0.08]], "relaxed_in": "r²SCAN", "starting_structure": "a calculated one from the Materials Project"}, "ground_state": {"method": "r²SCAN", "program": "dft", "energy_above_hull_meV_per_atom": 0, "band_gap_eV": 5.4, "magnetic_order": "none"}, "notes_on_the_results": {"notes": ["The conduction bands are as low at a point near k = (0.18, 0, 0), to within 0.01 eV.", "Spin–orbit coupling doesn't change the gap in r²SCAN on this structure, and so is taken not to change HSE06's."], "on_the_method": {"known_error": "In our tests on 19 crystals other than halides to which it gave over 6 eV, HSE06 missed the measured gap, mostly an edge of absorption, by 0.65 eV on average, and was usually too narrow."}}, "run_times": {"this_property": ["HSE06 single point with band energies (44 atoms, 4 k-points, bands at 5 k-points): 29 s on 32 vCPUs (AMD EPYC).", "r²SCAN+SOC single point with band energies (44 atoms, 12 k-points, with a search for the band edges over many further k-points): 80 s on 16 vCPUs (AMD EPYC).", "Together these used 37 vCPU-minutes.", "Of these, the runs added for a study of the band edges with spin–orbit coupling (methods run: r²SCAN+SOC) used 21 vCPU-minutes.", "A calculation may also rest on runs that weren't added for it."]}}